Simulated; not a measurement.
{"formula": "Lu5Sn3", "space_group": "P6_3/mcm", "property": "relaxed structure and ground state", "method": {"name": "LAK", "program": "VASP 6.6.1", "in_general": "The crystal is relaxed with density functional theory in VASP, a plane-wave PAW code, using LAK, a meta-GGA functional, with spin. DFT starts from a learned potential's guess (PET-MAD or PET-OMat) where that lies near the starting structure, and from the starting structure too where the guess goes far. A few collinear magnetic orders are tried wherever a moment survives, and the relaxation keeps the starting symmetry unless such an order lowers it. All this is at 0 K, for perfectly ordered crystals, without zero-point energy, spin–orbit coupling, a Hubbard U or long-range dispersion forces. VASP gives the energies, forces and stresses, and our own optimiser moves the atoms and the cell, with the stress corrected for the finite cutoff."}, "caution": "Some of these results are doubtful; see the notes after them.", "structure": {"cell": {"a": 8.831, "c": 6.425}, "sites": [["Lu", "4d", "1/3", "2/3", 0], ["Lu", "6g", 0.237, 0, 0.25], ["Sn", "6g", 0.6047, 0, 0.25]], "relaxed_in": "LAK", "starting_structure": "a calculated one from the Materials Project", "before_relaxation": {"space_group": "P6_3/mcm", "cell": {"a": 8.708, "c": 6.368}, "sites": [["Lu", "4d", "1/3", "2/3", 0], ["Lu", "6g", 0.2373, 0, 0.25], ["Sn", "6g", 0.6054, 0, 0.25]]}}, "values": {"volume_Å3_per_atom": 27.12, "density_g_per_cm3": 9.42, "formation_energy_eV_per_atom": -0.598, "band_gap_eV": 0.0, "magnetic_order": "none"}, "notes_on_the_results": {"notes": ["Relaxed Lu₅Sn₃: space group P6_3/mcm, 16 atoms in the primitive cell, 27.12 Å³ per atom, 9.42 g/cm³", "Neighbours: Lu1 has 6 Sn at 3.15 Å and 8 Lu (2 at 3.21 and 6 at 3.80 Å). Lu2 has 5 Sn (2 at 3.04, 1 at 3.25 and 2 at 3.50 Å) and 10 Lu (2 at 3.62, 4 at 3.80 and 4 at 3.83 Å). Sn has 9 Lu at 3.04 to 3.50 Å. The shortest Sn–Sn distance is 3.71 Å.", "Formation energy: −0.598 eV per atom, from hcp Lu (space group P6_3/mmc, ferromagnetic in LAK, unlike the real metal) and grey Sn (space group Fd-3m).", "Magnetism: no moments. No lower state came from starting with parallel spins.", "Band gap (LAK): none, so it is a metal. The density of states at the Fermi level, averaged over about 0.1 eV, is 0.52 per eV per atom.", "With the PAW file Sn_sv_GW, LAK's forces can be rough on this run's grid, so the atoms' positions and the cell may be slightly off."], "on_the_method": {"caveats": ["With the PAW file Sn_sv_GW, LAK's forces can be rough on this run's grid, so the atoms' positions and the cell may be slightly off."]}}, "run_times": {"this_calculation": ["VASP, LAK single point, 2 runs (16 atoms, light settings): 12 min (80 k-points) and 26 min (3×3×3 k-mesh, spin-polarised) on 4 vCPUs (AMD EPYC).", "VASP, LAK single point, 2 runs (16 atoms): 9.7 min (150 k-points) and 18 min (80 k-points, spin-polarised, light settings) on 16 vCPUs.", "The learned potential PET-OMat, finite-difference Hessian to precondition DFT's relaxation (16 atoms): 8 s on 4 vCPUs (AMD EPYC).", "VASP, LAK relaxation (16 atoms, 80 k-points, 4 steps): 21 min on 16 vCPUs (AMD EPYC).", "VASP, LAK single point with band energies (16 atoms, 150 k-points, bands at 35 k-points): 29 min on 16 vCPUs (AMD EPYC).", "Together these used 23 vCPU-hours."]}}